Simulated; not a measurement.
{"material": "amorphous SiO₂/largely crystalline HfO₂ with an oxide layer of 50% Tc and 50% Y, at 3.6×10¹⁴ cations/cm²", "family": "thinner and thicker dipole layers between amorphous silica and largely crystalline hafnia", "design": {"dopant": "Tc", "codopant": "Y", "share": 50, "cations": 4}, "added_cations_1e14_per_cm2": {"Tc": 1.81, "Y": 1.81}, "method": "Learned potentials made this structure. NEP89 quenched the two films, and PET-MAD relaxed them, and then, with every mass set to 25 u, melted the middle of the stack at 5000 K, held it at 3200 K for 4.5 ps, cooled it to 1400 K in 9 ps and then to 100 K, and relaxed it. r²SCAN at 500 eV (PAW, Γ point, dipole correction) then relaxed it for up to 12 steps, towards 0.12 eV/Å. Atoms tagged 0 stayed where the potentials put them, and those tagged 2 moved as one body. The undoped stacks' and crystalline oxides' values were calculated beforehand in the DFT code, with the same PAW files. A threshold shift is the vacuum step of a blank, which is the same stack with a layer of HfO₂, less this stack's. In trials with Tc alone, at eight cations a cell, no chain of bonds joined the silica to the hafnia in 8 of 11 cells. The shift of such a cell is that of two separate faces with the oxide between them, and not of a bonded gate stack. The blank's layer has as many cations as this one. What HSE06 adds to the blank is taken from a blank with eight. No cell was tested for whether bonds still join the silica to the hafnia.", "check_against_measurements": "At this dose the method failed its check. With La, Al and Y, mean shifts from the blank were 0.165 V off, where predicting no shift gives 0.166, though the three came out in the measured order. From the stack with no layer, which wasn't the check's zero, they were 0.05 V off. The measured values were interpolated or scaled from other doses, and the other elements and quantities are unchecked at this one. No measured shift was compared for Tc. Measured with Y alone, in other stacks: −0.14 V for 0.1 nm of its oxide, and −0.22 V for 0.7 nm (Zheng et al., IEEE Transactions on Electron Devices, 2022).", "limits": "There is no silicon channel, gate metal or fixed charge, and the layer was put at the interface by hand. The potentials have no explicit long-range electrostatics. PET-MAD's energies favour large dipoles more than r²SCAN's do, so it probably exaggerates differences between layers. The slab's free faces can set its gap. The melt's height is fixed by an assumed volume for each oxide, which the added thickness mostly repeats.", "note": "This is one small glass. Its step scatters from glass to glass by 0.6 to 1.2 V, depending on the layer, so only the mean of many is a prediction. A state's shares are as the DFT code divides it among the atoms, and another division would give other shares.", "zero_of_the_shifts": "The blank only adds HfO₂ to HfO₂, which should shift nothing, yet its vacuum step lies 0.21 ± 0.05 V from that of the stack with no layer, for an unknown cause. So the zero of these shifts is unsure by about that much, and those from the blank were mostly more negative than the measured ones.", "threshold_shift_of_all_cells_V": {"mean": -0.266, "standard_error": 0.083, "cells": 114, "mean_from_the_stack_with_no_layer": -0.044}, "r2SCAN": {"vacuum_step_hafnia_less_silica_eV": 0.117, "slab_gap_eV": 0.548, "highest_filled_state_shares": {"Si": 0.0, "O": 0.96, "Hf": 0.04, "Tc": 0.0, "Y": 0.0}, "lowest_empty_state_shares": {"Si": 0.0, "O": 0.48, "Hf": 0.03, "Tc": 0.49, "Y": 0.0}, "threshold_shift_V": -1.048, "largest_force_left_eV_per_angstrom": 0.542, "dopants": {"Tc": {"effective_coordination_number": 4.48, "oxygen_bond_angstrom": 1.775, "share_of_its_oxygens_on_Si": 0.0, "share_of_its_oxygens_on_Hf": 0.8}, "Y": {"effective_coordination_number": 4.92, "oxygen_bond_angstrom": 2.251, "share_of_its_oxygens_on_Si": 0.18, "share_of_its_oxygens_on_Hf": 0.82}}, "Si_O_Si_bridges": 47, "oxygens_on_one_Si": 2, "O_O_bonds": 0}, "structure_from_the_learned_potentials": {"cell_angstrom": [10.5, 10.5, 29.0], "elements": "Si O Si O O Si Si O Si O O O O Si O Si O O O O Si O Si O O Si Si Si O O O O Si O O Si O O O Si O O O Si O Si O O O O O O O Si Si O O O O O O O Si Si Si O Si O O Si O O O Hf O O O Hf Hf O Hf O O O O O O O O O O Hf O O O Hf O O O Hf O O O O O Hf O O O Hf O Hf O Hf Hf O Hf O O O O O Hf Hf O Hf Hf O O O Hf O Hf Hf O O Hf O O O Hf O Hf Hf O Tc O O Y O O O O O Tc O Y O", "tags": "00001100011011111111101000011110101011010100110101001100111000000000110012211121221212212221111111212211222122122122121112221111221221122122211111111111111111", "positions_angstrom": [[4.75, 7.036, 8.829], [2.42, 5.132, 6.083], [0.911, 1.338, 6.348], [9.968, 1.146, 5.579], [8.221, 0.606, 12.234], [7.316, 5.658, 9.609], [4.015, 5.354, 6.461], [6.361, 6.863, 9.039], [9.177, 10.267, 6.012], [10.308, 8.215, 10.084], [6.362, 1.98, 14.608], [8.077, 5.046, 8.182], [1.761, 3.792, 12.635], [4.138, 0.686, 11.136], [6.272, 4.726, 10.476], [0.335, 8.472, 11.614], [2.929, 4.346, 10.417], [9.881, 7.583, 12.543], [4.498, 0.844, 9.564], [2.219, 8.771, 9.417], [1.595, 4.664, 9.573], [4.184, 5.686, 8.07], [3.025, 8.409, 10.773], [8.884, 2.545, 8.294], [4.571, 6.675, 5.673], [6.017, 2.934, 6.436], [1.333, 4.062, 6.677], [6.942, 1.381, 11.528], [1.856, 7.89, 11.789], [6.607, 9.93, 17.627], [5.509, 0.822, 12.001], [9.097, 10.41, 7.652], [0.234, 3.765, 12.046], [2.568, 8.235, 5.692], [3.0, 1.783, 11.486], [8.727, 3.839, 7.321], [0.261, 10.039, 11.992], [7.046, 1.168, 9.926], [7.56, 3.459, 6.231], [8.886, 6.272, 12.41], [10.188, 4.301, 6.684], [7.116, 2.902, 11.972], [1.618, 2.688, 5.842], [0.97, 7.788, 9.045], [1.332, 6.228, 9.264], [9.804, 0.799, 11.694], [4.386, 8.223, 7.769], [10.211, 2.24, 12.307], [6.209, 0.022, 7.688], [9.755, 0.856, 10.094], [0.701, 8.116, 7.51], [10.209, 9.089, 5.492], [0.339, 4.066, 10.438], [3.062, 3.403, 11.727], [6.171, 10.5, 6.058], [0.667, 1.459, 7.948], [8.3, 6.173, 10.863], [4.538, 3.662, 12.261], [4.132, 7.321, 10.311], [5.818, 1.536, 5.597], [7.659, 10.104, 5.482], [1.819, 3.884, 8.198], [4.148, 8.184, 6.146], [5.887, 1.155, 8.798], [1.2, 8.951, 6.206], [4.926, 4.071, 6.044], [9.696, 1.158, 8.538], [5.078, 9.391, 5.557], [9.737, 4.886, 12.673], [6.062, 4.149, 12.012], [1.77, 10.483, 6.218], [5.759, 2.565, 8.007], [6.979, 7.901, 19.812], [4.376, 2.462, 23.094], [0.376, 9.466, 21.505], [4.032, 0.048, 19.164], [3.76, 9.783, 16.41], [5.655, 9.501, 19.418], [7.042, 7.712, 21.991], [1.461, 9.558, 17.752], [4.378, 5.961, 23.092], [3.233, 0.713, 23.515], [7.064, 9.597, 14.966], [5.675, 7.71, 23.463], [3.862, 2.148, 16.87], [0.378, 5.964, 21.505], [5.626, 9.465, 21.507], [9.678, 0.738, 19.433], [0.423, 4.212, 23.46], [8.152, 2.462, 21.702], [8.154, 5.962, 21.7], [5.549, 8.914, 16.21], [6.382, 4.21, 19.711], [9.648, 10.172, 14.385], [0.107, 4.507, 17.69], [0.613, 6.027, 19.25], [0.332, 6.702, 15.036], [1.594, 0.763, 19.795], [8.482, 4.212, 23.513], [2.622, 3.943, 16.82], [5.623, 2.463, 21.506], [3.234, 7.713, 23.514], [10.289, 6.812, 17.338], [1.8, 7.654, 19.659], [0.373, 2.461, 21.502], [9.628, 2.461, 23.09], [3.232, 4.213, 23.518], [3.645, 9.702, 11.467], [5.674, 4.211, 23.463], [9.63, 9.461, 23.093], [6.616, 2.359, 17.73], [9.627, 5.961, 23.09], [0.426, 0.713, 23.462], [6.567, 5.992, 15.065], [1.791, 4.212, 21.989], [2.904, 9.463, 21.703], [2.814, 0.597, 17.811], [5.626, 5.962, 21.506], [6.65, 4.618, 16.731], [2.391, 5.678, 17.793], [1.295, 4.2, 19.914], [8.484, 0.714, 23.518], [4.378, 9.462, 23.092], [7.041, 0.712, 21.992], [8.03, 6.743, 13.733], [0.211, 9.467, 19.33], [5.526, 2.882, 16.073], [6.929, 0.531, 19.881], [2.901, 2.463, 21.704], [2.905, 5.961, 21.703], [8.083, 0.758, 18.181], [5.674, 0.714, 23.464], [1.79, 0.712, 21.988], [8.249, 7.573, 18.351], [9.783, 7.61, 19.674], [8.153, 9.463, 21.709], [1.793, 7.712, 21.989], [7.53, 7.317, 16.401], [8.484, 7.71, 23.517], [0.425, 7.714, 23.461], [7.04, 4.212, 21.989], [1.581, 2.34, 17.732], [8.036, 0.761, 14.66], [0.403, 2.414, 19.376], [8.37, 5.489, 18.546], [10.407, 5.334, 16.073], [1.223, 4.281, 15.408], [5.126, 7.246, 15.166], [9.142, 8.313, 15.047], [9.122, 9.36, 17.896], [6.358, 4.999, 13.32], [4.941, 8.03, 18.021], [8.64, 1.381, 16.375], [8.792, 2.953, 18.822], [7.38, 3.997, 18.39], [8.899, 4.812, 15.528], [2.868, 7.823, 17.652], [4.244, 4.403, 15.743]]}, "structure_after_r2SCAN": {"cell_angstrom": [10.5, 10.5, 29.0], "elements": "Si O Si O O Si Si O Si O O O O Si O Si O O O O Si O Si O O Si Si Si O O O O Si O O Si O O O Si O O O Si O Si O O O O O O O Si Si O O O O O O O Si Si Si O Si O O Si O O O Hf O O O Hf Hf O Hf O O O O O O O O O O Hf O O O Hf O O O Hf O O O O O Hf O O O Hf O Hf O Hf Hf O Hf O O O O O Hf Hf O Hf Hf O O O Hf O Hf Hf O O Hf O O O Hf O Hf Hf O Tc O O Y O O O O O Tc O Y O", "tags": "00001100011011111111101000011110101011010100110101001100111000000000110012211121221212212221111111212211222122122122121112221111221221122122211111111111111111", "positions_angstrom": [[4.75, 7.036, 8.829], [2.42, 5.132, 6.083], [0.911, 1.338, 6.348], [9.968, 1.146, 5.579], [8.25, 0.54, 12.206], [7.328, 5.658, 9.592], [4.015, 5.354, 6.461], [6.361, 6.863, 9.039], [9.177, 10.267, 6.012], [10.309, 8.206, 10.08], [6.331, 1.717, 14.632], [8.077, 5.046, 8.182], [1.795, 3.781, 12.616], [4.149, 0.672, 11.131], [6.306, 4.703, 10.448], [0.358, 8.449, 11.603], [2.957, 4.356, 10.412], [9.924, 7.538, 12.527], [4.498, 0.843, 9.558], [2.22, 8.766, 9.42], [1.619, 4.662, 9.572], [4.184, 5.686, 8.07], [3.03, 8.397, 10.773], [8.884, 2.545, 8.294], [4.571, 6.675, 5.673], [6.017, 2.934, 6.436], [1.333, 4.062, 6.677], [6.974, 1.306, 11.495], [1.871, 7.854, 11.779], [6.777, 9.572, 17.571], [5.538, 0.77, 11.972], [9.097, 10.41, 7.652], [0.28, 3.71, 12.013], [2.568, 8.235, 5.692], [3.028, 1.781, 11.484], [8.727, 3.839, 7.321], [0.319, 10.019, 11.948], [7.068, 1.108, 9.893], [7.56, 3.459, 6.231], [8.941, 6.213, 12.36], [10.188, 4.301, 6.684], [7.162, 2.829, 11.892], [1.618, 2.688, 5.842], [0.97, 7.788, 9.045], [1.335, 6.226, 9.264], [9.834, 0.761, 11.684], [4.386, 8.223, 7.769], [10.251, 2.194, 12.299], [6.209, 0.022, 7.688], [9.766, 0.846, 10.088], [0.701, 8.116, 7.51], [10.209, 9.089, 5.492], [0.377, 4.014, 10.411], [3.101, 3.399, 11.715], [6.171, 10.5, 6.058], [0.667, 1.459, 7.948], [8.336, 6.162, 10.825], [4.59, 3.644, 12.217], [4.137, 7.315, 10.308], [5.818, 1.536, 5.597], [7.659, 10.104, 5.482], [1.819, 3.884, 8.198], [4.148, 8.184, 6.146], [5.887, 1.155, 8.798], [1.2, 8.951, 6.206], [4.926, 4.071, 6.044], [9.696, 1.158, 8.538], [5.078, 9.391, 5.557], [9.78, 4.83, 12.613], [6.122, 4.079, 11.96], [1.77, 10.483, 6.218], [5.759, 2.565, 8.007], [7.203, 7.497, 19.743], [4.636, 2.026, 23.03], [0.635, 9.029, 21.442], [4.058, -0.809, 19.092], [3.969, 9.489, 16.396], [5.87, 9.054, 19.368], [7.302, 7.276, 21.928], [1.604, 9.12, 17.689], [4.638, 5.524, 23.029], [3.492, 0.276, 23.452], [7.193, 9.361, 14.897], [5.934, 7.274, 23.4], [3.982, 1.928, 17.399], [0.638, 5.528, 21.442], [5.886, 9.028, 21.444], [9.861, 0.301, 19.414], [0.683, 3.776, 23.397], [8.412, 2.026, 21.639], [8.414, 5.526, 21.637], [5.728, 8.566, 16.128], [6.674, 3.745, 19.719], [9.704, 10.07, 14.291], [0.304, 4.132, 17.66], [0.876, 5.614, 19.201], [0.341, 6.419, 14.977], [1.838, 0.372, 19.719], [8.742, 3.776, 23.45], [2.525, 3.51, 17.054], [5.883, 2.027, 21.443], [3.494, 7.277, 23.451], [10.405, 6.411, 17.34], [1.974, 7.296, 19.673], [0.632, 2.025, 21.439], [9.887, 2.025, 23.026], [3.491, 3.776, 23.455], [3.637, 9.696, 11.462], [5.933, 3.775, 23.399], [9.89, 9.025, 23.03], [6.668, 2.018, 17.682], [9.887, 5.525, 23.027], [0.686, 0.277, 23.399], [6.803, 5.705, 15.054], [2.05, 3.776, 21.926], [3.164, 9.027, 21.64], [2.962, 0.166, 17.833], [5.886, 5.525, 21.442], [6.581, 4.212, 16.591], [2.536, 5.396, 17.809], [1.603, 3.724, 19.761], [8.744, 0.278, 23.454], [4.638, 9.026, 23.029], [7.3, 0.276, 21.928], [8.121, 6.617, 13.699], [0.4, 9.013, 19.295], [5.394, 2.587, 16.077], [7.104, 0.136, 19.804], [3.161, 2.027, 21.641], [3.165, 5.525, 21.64], [8.268, 0.322, 18.142], [5.934, 0.278, 23.401], [2.05, 0.275, 21.925], [8.434, 7.198, 18.252], [9.953, 7.162, 19.592], [8.412, 9.026, 21.646], [2.052, 7.276, 21.926], [7.733, 7.08, 16.292], [8.743, 7.273, 23.454], [0.685, 7.277, 23.398], [7.3, 3.776, 21.926], [1.477, 1.737, 17.534], [8.059, 0.581, 14.65], [0.565, 1.952, 19.336], [8.297, 5.101, 18.201], [10.517, 5.04, 16.003], [1.25, 3.939, 15.403], [5.299, 6.882, 15.123], [9.266, 8.181, 14.968], [9.308, 8.989, 17.81], [6.498, 4.842, 13.287], [5.283, 7.575, 17.896], [8.696, 1.12, 16.376], [8.947, 2.582, 18.756], [7.515, 3.52, 18.282], [8.982, 4.496, 15.495], [3.182, 7.514, 17.782], [3.916, 3.816, 15.684]]}, "run_times": ["melt and quench of 2 cells with the learned potential PET-MAD, 64 runs (158 atoms): 2,080 to 5,128 s each on 4 vCPUs (AMD EPYC, Intel Xeon).", "r²SCAN relaxation, 128 runs (158 atoms): 125 to 677 s each on 16 vCPUs (AMD EPYC, Intel Xeon).", "HSE06 single point, 3 runs (158 atoms): 720 to 1,061 s each on 16 vCPUs (AMD EPYC)."]}